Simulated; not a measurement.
{"formula": "ScVO4", "space_group": "I4_1/amd", "property": "point defect", "of": {"defect": "interstitial V"}, "method": {"name": "DD-RSH-CAM supercell at one k-point, with the atoms relaxed from where r²SCAN left them after a search in PBEsol, and corrected for its size, with r²SCAN's changes of energy in a larger supercell of 192 atoms", "program": "VASP 6.6.1, with our DFT code for the band gap and the permittivities, and pydefect 0.10.1 for the correction", "known_error": "This sort of defect wasn't checked systematically, but donors' levels deeper than 0.1 eV were 0.4 eV from measured ones on average, and anion vacancies' 0.2 eV; those tests had no larger supercell and no relaxation in the hybrid."}, "notes": ["Charges from +5 to +1 were calculated, in a supercell of 72 atoms whose images lie 9.6 Å apart. There, at one mean-value k-point, away from Γ, VASP relaxed 34 defect structures with PBEsol, and then, with r²SCAN, the best at each charge that the defect held. A relaxation stops, often at its first step in the second functional, once it is predicted to gain under 4 meV more in the first or 8 meV in the second, and that gain is counted. One that runs out of steps may have up to 50 meV left. The size correction (after Kumagai and Oba) uses a static permittivity of 13 to 28 by axis.", "Only its likeliest places were calculated, so a lower one may have been missed. Only the nearest neighbours are listed, so longer bonds may be left out.", "The remaining notes are on the crystal's structure and ground state.", "In our tests on thirteen oxides of pentavalent V, the gap in r²SCAN was from 13% narrower than the measured one to 30% wider, and more often wider."], "values": {"host_band_gap_eV": 5.64, "stable_charges": [5, 3, 2, 1, 0], "further_charges_may_be_stable": true, "transition_levels": [{"charges": "+5/+3", "above_valence_band_eV": 1.2, "below_conduction_band_eV": 4.44}, {"charges": "+3/+2", "above_valence_band_eV": 2.49, "below_conduction_band_eV": 3.15}, {"charges": "+2/+1", "above_valence_band_eV": 2.85, "below_conduction_band_eV": 2.78}, {"charges": "+1/0", "above_valence_band_eV": null, "below_conduction_band_eV": null}], "capture_of_a_carrier": {"charge_before": 1, "captures": "hole", "zero_phonon_line_eV": 2.85, "relaxation_energy_eV": 1.28, "mean_phonon_energy_meV": 72, "huang_rhys_factor": null, "classical_barrier_to_nonradiative_capture_eV": 0.49, "emission_peak_if_radiative_eV": 1.58, "emission_width_at_300_K_eV": 0.76}}, "structure": {"origin_choice": 2, "cell": {"a": 6.781, "c": 6.116}, "sites": [["Sc", "4a", 0, 0.75, 0.125], ["V", "4b", 0, 0.25, 0.375], ["O", "16h", 0, 0.0571, 0.197]], "relaxed_in": "r²SCAN", "starting_structure": "a measured one from the Crystallography Open Database"}, "ground_state": {"method": "r²SCAN", "program": "our DFT code", "energy_above_hull_meV_per_atom": 0, "magnetic_order": "none"}, "notes_on_the_results": {"notes": ["VASP then relaxed the perfect cell and five of the defect's structures in DD-RSH-CAM, on the same lattice. The perfect cell's atoms moved by up to 0.02 Å, which gained 0.58 eV, and the defect's structures were given the same moves beforehand. The valence-band top is the perfect cell's highest level, moved by r²SCAN's step from its k-point to the true top. The gap of 5.64 eV is DD-RSH-CAM's by our DFT code on r²SCAN's structure, plus the 0.19 eV by which relaxing widened it at the cell's k-point. DD-RSH-CAM's share of exact exchange falls from 100% at short range to 21% at long range, which is the inverse of the crystal's electronic permittivity, and is half way between at 0.3 Å. Where a band edge is made of d levels whose shell isn't full, DD-RSH-CAM's gap can be far too wide: by 1 to 3 eV in the monoxides from MnO to NiO (Liu et al., 2020, J. Phys.: Condens. Matter 32, 015502). In our tests it is 0.7 eV too wide in TiO₂, whose shell is empty, and in LiCoO₂, whose cobalt has no moment, it is 6.5 eV where HSE06 gives 4.2.", "With r²SCAN, VASP also relaxed the states that are stable or nearly so in a larger supercell, of 192 atoms whose images lie 13.6 Å apart, and corrected them likewise. That changed their energies by +0.33 eV at +5, +0.11 eV at +4, +0.06 eV at +3, +0.01 eV at +2 and −0.04 eV at +1. DD-RSH-CAM wasn't run in that cell, and its energies at those charges are given the same changes.", "As the Fermi level rises through the gap, the defect's charge goes from +5 to +3, then +2, then +1, then 0. (+5/+3) lies 1.20 eV above the valence-band top and 4.44 eV below the conduction-band bottom. It takes more than one electron at once, but there the charge +4 lies 0.07 eV higher, so near that a negative U isn't shown. (+3/+2) lies 2.49 eV above the valence-band top and 3.15 eV below the conduction-band bottom. (+2/+1) lies 2.85 eV above the valence-band top and 2.78 eV below the conduction-band bottom. (+1/0) isn't settled: at a charge of 0, a further electron may well be held like the one before it, but this method can't show by how much. It isn't known whether the defect can turn negative.", "Counting from the valence-band top, the study from r²SCAN's energies, in HSE06's gap of 4.2 eV, has (+5/+4) at 1.40 eV; (+4/+3) at 1.47 eV; (+3/+2) at 2.31 eV; (+2/+1) at 3.26 eV; (+1/0) not settled. That puts (+5/+4) 2.76 eV, (+4/+3) 2.69 eV, (+3/+2) 1.85 eV and (+2/+1) 0.90 eV below HSE06's conduction-band bottom.", "At a charge of +3, with two unpaired electrons and 95% of the atoms' spin on one V, it has 6 O at 1.95 to 2.03 Å. At a charge of +2, with three unpaired electrons and 95% of the atoms' spin on two V, it has 6 O at 1.92 to 2.06 Å. At a charge of +1, with two unpaired electrons and 96% of the atoms' spin on three V, it has 6 O at 1.94 to 2.05 Å. At a charge of +5, it has 5 O at 1.61 to 1.89 Å, and one V atom has moved 1.3 Å away from it.", "The defect's own relaxation in DD-RSH-CAM gained 0.16 eV at +5, 0.13 eV at +4, 0.22 eV at +3, 0.80 eV at +2 and 0.83 eV at +1.", "At a charge of +1 the defect can capture a hole from the valence-band top, which frees 2.85 eV. The atoms then move, by 14.4 amu^½ Å in mass-weighted distance, and give 1.28 eV to phonons, so the emission peaks at 1.58 eV. Of that relaxation, 0.37 eV is the correction for the cell's size, mostly for the ions' polarisation beyond it. The motion and its forces are only those within the cell. By the forces that set off that motion, the phonons' mean energy is 72 meV, and so the Huang–Rhys factor is 18. That makes the band 0.72 eV wide at half its height in the cold, and 0.76 eV at 300 K. The two states' parabolas cross 0.49 eV up, which is the classical barrier to capture without light. Any error in DD-RSH-CAM's gap passes into these energies. Stiff modes rule the phonons' mean energy, and far softer ones the atoms' motion, so that Huang–Rhys factor can't be trusted. This isn't the light of a transition within V's own d or f shells, which wasn't calculated. This hybrid's light wasn't checked against measurement.", "Where V has a partly filled d or f shell, its levels are less sure, since its starting structures and spins are r²SCAN's, and a hybrid too can misplace such a shell. At a charge of +5 the correction for the cell's size is 3.0 eV. It takes the charge as a point, and hasn't been tested here at so high a charge, so what rests on that state is less sure than usual."]}, "run_times": {"this_property": ["Our DFT code, r²SCAN DFPT permittivity and Born charges with their ground state (12 atoms, 4×4×4 k-mesh, further k-points of its own for the field's response): 9 s on 4 vCPUs (Intel Xeon 6975P-C).", "Our DFT code, RPA@r²SCAN dielectric matrix at one q-point with its ground state (12 atoms, 4 k-points, 1,262 empty bands, 150 eV screening cutoff): 22 s on 16 vCPUs (AMD EPYC).", "Our DFT code, DD-RSH-CAM single point (12 atoms, 32 k-points): 17 s on 16 vCPUs (AMD EPYC).", "Our DFT code, r²SCAN single point (12 atoms, 4×4×4 k-mesh): 4 s on 4 vCPUs (Intel Xeon).", "Our DFT code, HSE06 single point (12 atoms, 32 k-points): 7 s on 16 vCPUs (AMD EPYC).", "Our DFT code, r²SCAN single point with band energies (12 atoms, 5×5×5 k-mesh, bands at 4 k-points): 4 s on 4 vCPUs (Intel Xeon).", "Our DFT code, r²SCAN DFPT Γ-point phonons, permittivity and Born charges with their ground state (12 atoms, 4×4×4 k-mesh, further k-points of its own for the field's response): 4 s on one H100 GPU.", "pydefect, finite-size charge corrections, 54 runs: 2 to 11 s each on 4 vCPUs, summing to 2.5 min.", "Its runs, timed or not, include those on the perfect crystal, and the semilocal search for the defect's structures."]}}